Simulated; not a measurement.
{"formula": "CaCo2O2(PO4)2", "space_group": "Fddd", "property": "band gap", "method": {"name": "HSE06, without phonons or spin–orbit coupling", "program": "dft", "known_error": "In our tests on 44 magnetic insulators of 3d metals, HSE06 missed the measured gap, mostly an edge of absorption, by 0.7 eV on average, and was usually too wide."}, "notes": ["The least direct gap is taken within one spin.", "HSE06's band edges were sought on its k-mesh, at points where the ground state's bands lie at or near their edges, and where its own levels pointed to a narrower gap. So a place that symmetry doesn't fix is usually taken from those bands, and is only rough.", "HSE06 can hold up moments and open a false gap in a compound that is really a metal, as many with one d electron or a mixed valence are.", "Coordinates of k are in the reciprocal axes of the conventional cell.", "The remaining notes are on the crystal's structure and ground state.", "r²SCAN+U can choose the wrong magnetic order, or give one to a crystal that really has none."], "caution": "Some of these results are doubtful; see the notes after them.", "values": {"band_gap_eV": 1.1, "gap_type": "between opposite spins", "valence_top_at": "near k = (0.06, 1, 1)", "conduction_bottom_at": "zone-boundary point k = (0.5, 0.5, 0.5)", "least_direct_gap_eV": 1.54, "least_direct_gap_at": "Γ", "sizes_of_the_largest_moments_within_atomic_spheres_μB": {"Co": 1.89, "O": 0.6}}, "structure": {"origin_choice": 2, "cell": {"a": 7.339, "b": 11.085, "c": 15.638}, "sites": [["Ca", "8a", 0.125, 0.125, 0.125], ["Co", "16d", 0.5, 0.5, 0.5], ["P", "16g", 0.125, 0.125, 0.3336], ["O", "16g", 0.125, 0.125, 0.5401], ["O", "32h", 0.0443, 0.3733, 0.2231], ["O", "32h", 0.1205, 0.0119, 0.858]], "relaxed_in": "r²SCAN+U (U = 2.3 eV on Co)", "starting_structure": "a calculated one from the Alexandria database"}, "ground_state": {"method": "r²SCAN+U", "program": "dft", "energy_above_hull_meV_per_atom": 141, "band_gap_eV": 0.0, "magnetic_order": "ferromagnetic", "kind_of_order_is_decided_in_this_method": false}, "notes_on_the_results": {"notes": ["The valence top is in the majority spin, and the conduction bottom in the other.", "HSE06's run for the gap ends with other moments than the ground state's: the net moment per formula unit goes from 5.43 to 6.00 μB.", "The structure was relaxed as a metal's, since r²SCAN+U leaves it no gap.", "The remaining notes are on the crystal's structure and ground state.", "The magnetic order is undecided, since the lowest states are too close to rank with confidence.", "The crystal comes out as a metal with its U, which suits insulators: a U favours moments, and an order of charges or orbitals that would open a gap can be missed."]}, "run_times": {"this_property": ["HSE06 single point with band energies, 2 runs (30 atoms, 63 k-points, spin-polarised): 1.9 min (bands at 8 k-points) and 2.6 min (bands at 4 k-points) on 16 vCPUs (AMD EPYC)."]}}